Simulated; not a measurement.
{"formula": "NaSi3BO8", "space_group": "P-1", "property": "the elastic constants, and the bulk, shear and Young's moduli", "method": {"name": "small strains, starting from the crystal as relaxed in r²SCAN", "program": "our DFT code", "run_in": "r²SCAN", "as_run": ["Our DFT code strained the relaxed crystal, in r²SCAN."], "by_quantity": ["bulk modulus: r²SCAN, Hill's mean"], "in_general": "The cell is strained slightly along each independent direction, its atoms are relaxed, and the elastic constants are read from the stresses, in the ground state's own method and magnetic order. The moduli are Hill's means for a dense polycrystal at 0 K. They say how a perfect crystal gives at first, and nothing of when it yields or breaks. Our DFT code, VASP or ABINIT gives the forces and stresses, and our own scripts fit the constants to them. Outside our DFT code they also relax the atoms, and they correct VASP's stress for its cutoff."}, "notes": ["Our DFT code strained the relaxed crystal, in r²SCAN."], "structure": {"cell": {"a": 6.818, "b": 7.194, "c": 7.441, "alpha": 115.37, "beta": 100.68, "gamma": 107.03}, "sites": [["Na", "2i", 0.1322, 0.2629, 0.2483], ["Si", "2i", 0.2096, 0.8161, 0.1964], ["Si", "2i", 0.3192, 0.8028, 0.6009], ["Si", "2i", 0.3541, 0.5471, 0.8192], ["B", "2i", 0.2216, 0.173, 0.8523], ["O", "2i", 0.0035, 0.143, 0.8722], ["O", "2i", 0.2035, 0.7085, 0.3491], ["O", "2i", 0.2119, 0.9427, 0.7492], ["O", "2i", 0.2349, 0.6506, 0.982], ["O", "2i", 0.2721, 0.2801, 0.7303], ["O", "2i", 0.2748, 0.571, 0.6101], ["O", "2i", 0.3827, 0.3103, 0.0735], ["O", "2i", 0.4181, 0.0619, 0.3256]], "relaxed_in": "r²SCAN", "starting_structure": "a measured one from the Crystallography Open Database"}, "values": {"bulk_modulus_in_GPa": 76, "shear_modulus_in_GPa": 51, "Young's_modulus_in_GPa": 124}, "notes_on_the_results": {"notes": ["Elastic constants in GPa (atoms relaxed under strains of about 1%, x along a and y in the plane of a and b): C₁₁ = 229, C₁₂ = 13.5, C₁₃ = 50.7, C₂₂ = 174, C₂₃ = 45.8, C₃₃ = 119, C₄₄ = 60.1, C₅₅ = 40.4, C₆₆ = 39.5, C₁₄ = 0.5, C₁₅ = 14.8, C₁₆ = 8.0, C₂₄ = −33.7, C₂₅ = 6.2, C₂₆ = −12.8, C₃₄ = −21.7, C₃₅ = 6.5, C₃₆ = 6.0, C₄₅ = 0.0, C₄₆ = 7.7, C₅₆ = −4.1.", "A polycrystal, by Hill's mean: bulk modulus 76.4 GPa, shear modulus 50.5 GPa, Young's modulus 124 GPa, Poisson's ratio 0.23."]}, "run_times": {"this_calculation": ["Our DFT code, r²SCAN relaxation in a fixed cell for the elastic constants, 13 runs (26 atoms, 64 k-points): from 12 s (3 steps) to 66 s (5 steps) on 16 vCPUs, summing to 6.0 min."]}}